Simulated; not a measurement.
{"step": "MoOCl4* + H* → MoOCl3* + HCl*", "face": "Mo(111)", "about": "Part of a network of reactions for the thermal atomic layer deposition of Mo on itself. The slab was cut from the crystal at rev-vdW-DF2's lattice (a = 3.149 Å), and is 9.7 Å thick, with its lowest 50% of atoms held. In rev-vdW-DF2 its surface energy is 8% above that of the lowest face that was tried, (110). In rev-vdW-DF2's tests of this slab with Cl, CO and an adatom, a finer k-mesh than the energies' moved an energy of adsorption by up to 0.03 eV (1.5%), a wider cell (where the site was the same) by 0.010 eV (0.6%), and more held layers by 0.06 eV (3.7%), where the percentages are of those energies' mean size.", "method": "Plane-wave PAW DFT in our DFT code. rev-vdW-DF2 made the structures and vibrations, from starts that learned potentials proposed, and r²SCAN+rVV10, optB88-vdW and RPBE are single points on those structures. optB88-vdW is close kin to rev-vdW-DF2, so their agreement shows little, and RPBE has no dispersion, so it binds large fragments too weakly. A star marks what is adsorbed. Each fragment is alone in its cell on a clean face, where a film that grows is crowded and rough. Energies are electronic, with no zero-point energy unless they say so. The slab is Mo84, with its lowest 42 atoms held, in a cell of 1.20 nm² by 27.5 Å, with a dipole correction. Its k-mesh is 2×2 shifted for structures and 3×3 shifted for energies, which are extrapolated from a Gaussian smearing of 0.2 eV. Each energy had a search for lower electronic states. rev-vdW-DF2's also tested for a magnet, and the other methods have spin only where it found one. Wavenumbers are with the slab held still, so by the reduced mass the stretch of a bond to one of its atoms is too low, by up to about half where that atom is much the lighter. Reactants and products are each at their lowest found, and apart, from runs that aren't among those timed here. For a metal complex that any cycle doses, a whole silane, H2, O2, O3 and N2O, that is only among the forms in which it lands from the gas. Atoms count as bonded within 1.22 times the sum of their covalent radii plus 0.1 Å, and hollows of different stacking aren't told apart.", "search": "The learned potential PET-MAD began 36 scans and 80 guesses with the bonds half made, and refined the lowest. Another learned potential climbed from 32 copies of the lowest tops. DFT tried 1 of the lowest paths, and a lower one may exist. Moves between sites and conformers are taken to be faster than the step. One calculator jumped between all these structures, which is the likely cause of any warning on its trajectory's energy.", "known_errors": ["Against 15 barriers of small molecules on Ru, Rh, Ir and NiAl, derived from measurements (three are those of functionals that match molecular beams, one of them RPBE), the mean absolute error was 0.41 eV (46% of the mean size) in rev-vdW-DF2, 0.50 (55%) in r²SCAN+rVV10, 0.35 (39%) in optB88-vdW and 0.16 (18%) in RPBE. On average rev-vdW-DF2 put the 7 from the gas 0.56 eV (77%) too low, the 5 splittings on the surface 0.29 eV (31%) too low and the 3 recombinations 0.28 eV (22%) too high. In rev-vdW-DF2, 29 differences between them of over 0.2 eV (0.87 on average) were 58% off, and 86% had the right sign. So rev-vdW-DF2 missed our pass mark (0.2 eV and 25%, with differences under 50% off and 85% right in sign). RPBE met it. Trends between faces are barely tested. No measured case had a halogen, a precursor or a large ligand, or was on Mo or a silicide.", "In all 26 whole reactions that were checked against tabulated enthalpies (of metal halides, carbonyls and RuO₄), all four methods put the way from the gaseous precursor to the film too far uphill, by a mean 1.6 to 1.9 eV a molecule (47% to 57% of the mean size). Their spread doesn't show this error, and how it's shared among the steps is unknown.", "A random 162 steps were searched again on PET-MAD alone, about three times as hard and from another seed. In rev-vdW-DF2 its top was over 0.1 eV lower (about 14% of a typical barrier) in 24, and that much higher in 11. Only 10 of the lower ones were converged saddles that lead to the products, and those were at most 0.5 eV lower.", "As a test of the program alone, VASP made r²SCAN+rVV10 single points on the same structures for 1099 steps of smaller fragments without spin. Its barriers differed from our DFT code's by a mean 0.004 eV (0.6% of their mean size), and by at most 0.03."], "outcome": "On the lowest proposed path DFT couldn't converge this step's saddle, so the barrier is only an estimate, which may be too high or too low. The top is no stationary point: DFT relaxed it with its reacting coordinates held where PET-MAD's path was highest, and with springs on any other bond within the adsorbate that was about to part. ", "in_rev-vdW-DF2": {"apart": {"H*": "H to 2 Mo"}, "along_the_path": {"before": {"eV_against_the_top_on_the_structures_mesh": -0.17, "parting_Mo1–Cl3_Å": 2.53, "forming_Cl3–H7_Å": 2.67, "bonded": "Mo to 6 Mo; Cl to 1 Mo; Cl to 2 Mo; Cl to 3 Mo; O to 2 Mo; H to 3 Mo"}, "top": {"eV_against_the_top_on_the_structures_mesh": 0.0, "parting_Mo1–Cl3_Å": 3.41, "forming_Cl3–H7_Å": 2.17, "bonded": "Mo to 7 Mo; Cl to 1 Mo; Cl to 3 Mo (×2); O to 2 Mo; H to 3 Mo"}, "after": {"eV_against_the_top_on_the_structures_mesh": -0.87, "parting_Mo1–Cl3_Å": 4.63, "forming_Cl3–H7_Å": 1.35, "bonded": "Mo to 7 Mo; Cl to 1 Mo (×3); Cl to 2 Mo; O to 2 Mo"}}, "at_the_top": {"bonds_to_the_slab_Å": {"Mo1–Mo(s)": [2.65, 2.8, 2.93, 3.06, 3.06, 3.19, 3.33], "Cl2–Mo(s)": [2.34], "Cl3–Mo(s)": [2.48, 2.55, 2.9], "Cl5–Mo(s)": [2.45, 2.65, 2.65], "O6–Mo(s)": [1.99, 2.04], "H7–Mo(s)": [2.0, 2.11, 2.15]}, "own_bonds_Å": {"Mo1–Cl2": 2.55, "Mo1–Cl4": 2.44, "Mo1–Cl5": 2.88, "Mo1–O6": 2.05}, "bader_charge_e": -2.67, "bader_charges_e": {"Mo1": 0.92, "Cl2": -0.53, "Cl3": -0.58, "Cl4": -0.54, "Cl5": -0.58, "O6": -1.04, "H7": -0.33}, "work_function_eV": {"clean": 4.27, "with_it": 5.24}, "d_band_centre_of_the_bonded_atoms_when_clean_eV": -0.17, "largest_move_of_a_slab_atom_Å": 0.2, "wavenumbers_cm-1": "32 55 74 89 98 107 124 132 148 164 185 215 258 271 306 316 363 447 512 716 974", "structure_Å": "Mo1 0.00 0.00 1.27; Cl2 2.13 -0.80 2.44; Cl3 -0.12 -3.39 1.62; Cl4 -0.36 0.87 3.52; Cl5 1.41 2.49 1.58; O6 -1.86 0.84 1.16; H7 -0.32 -5.20 0.45; Mo(s) -0.01 -0.26 -1.52; Mo(s) 1.68 1.63 -0.70; Mo(s) -2.58 0.23 -0.60; Mo(s) 0.83 -2.61 -0.62; Mo(s) -1.73 -2.25 0.11; Mo(s) -0.80 2.25 0.14; Mo(s) 2.59 -0.79 0.14; Mo(s) 1.65 -5.09 0.07; Mo(s) 3.26 3.62 0.05; Mo(s) -0.91 -4.62 -1.49; Mo(s) -0.05 -7.02 -0.66"}}, "notes": ["MoOCl4* has no energy, as it relaxed to MoOCl* + 3 Cl*.", "MoOCl3* has no energy, as it relaxed to MoOCl* + 2 Cl*.", "HCl* has no energy, as it relaxed to Cl* + H*.", "Past the top further bonds part, to give MoOCl2* + HCl* + Cl*, so the path doesn't end at the equation's products, and any backward rate follows only from detailed balance."], "run_times": ["a search for a fragment's poses with the learned potential PET-MAD (90 atoms): 1,105 s on 16 vCPUs (AMD EPYC).", "a search for a step's saddles with the learned potential PET-MAD (91 atoms): 2,405 s on 16 vCPUs (AMD EPYC).", "rev-vdW-DF2 search for a saddle and its ends in our DFT code, with the learned potential PET-MAD choosing the steps (91 atoms): 6,733 s on 16 vCPUs (AMD EPYC).", "rev-vdW-DF2 relaxation of a slab in our DFT code (84 atoms): 71 s on 16 vCPUs (Intel Xeon).", "rev-vdW-DF2 single point on a slab in our DFT code, with a search for lower electronic states, 3 runs (84 to 91 atoms): 73 to 1,163 s each on 16 vCPUs (AMD EPYC, Intel Xeon).", "r²SCAN+rVV10 single point on a slab in our DFT code, with a search for lower electronic states, 2 runs (84 to 91 atoms): 220 to 304 s each on 16 vCPUs (AMD EPYC).", "optB88-vdW single point on a slab in our DFT code, with a search for lower electronic states, 2 runs (84 to 91 atoms): 70 to 190 s each on 16 vCPUs (AMD EPYC, Intel Xeon).", "RPBE single point on a slab in our DFT code, with a search for lower electronic states, 2 runs (84 to 91 atoms): 80 to 486 s each on 16 vCPUs (AMD EPYC, Intel Xeon).", "searches for saddles and their ends with a learned potential, and not DFT (91 atoms): 45 s on one shared H100.", "rev-vdW-DF2 force constants of an adsorbate by finite differences in our DFT code, 2 runs (91 atoms): 430 to 1,003 s each on 16 vCPUs (AMD EPYC, Intel Xeon)."]}